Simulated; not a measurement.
{"formula": "Pd3InSb2", "space_group": "P2_1/m", "property": "Mössbauer parameters", "of": {"nucleus": "121Sb"}, "method": {"name": "r²SCAN", "program": "dft", "known_error": "In our tests its isomer shifts missed 16 measured ones by 0.5 mm/s on average, and its quadrupole couplings missed 83 measured ones of various elements, three of them Sb's, by 10% in the median."}, "notes": ["The parameters are for atoms at rest. Velocities are for the γ ray of 37.13 keV. The coupling is eQVzz, for the ground level's tabulated quadrupole moment Q of −543 mb (Stone, IAEA, INDC(NDS)-0833, 2021). A site's number counts its element's sites in the structure's order.", "The isomer shift is against InSb, from the density at the nucleus by a straight line that is fitted to the measured shifts of 16 sites. In our tests that line put InSb itself at +0.47 mm/s, and not at zero. How well it ranks similar crystals hasn't been tested.", "Spin–orbit coupling is left out, which can move the gradients at and beside In and Sb. In our tests it moved some heavy elements' by next to nothing, and Bi's in Bi₂Se₃ by over half."], "caution": "The crystal's structure or ground state is in some doubt; see the notes after the results.", "structure": {"cell": {"a": 6.239, "b": 3.847, "c": 9.966, "beta": 100.35}, "sites": [["Pd", "2e", 0.0894, 0.25, 0.1746], ["Pd", "2e", 0.2785, 0.25, 0.836], ["Pd", "2e", 0.311, 0.25, 0.507], ["In", "2e", 0.5327, 0.25, 0.2969], ["Sb", "2e", 0.7146, 0.25, 0.9588], ["Sb", "2e", 0.9451, 0.25, 0.628]], "relaxed_in": "r²SCAN", "starting_structure": "a calculated one from the Alexandria database"}, "values": {"sites": {"Sb1": {"isomer_shift_mm_per_s": -0.76, "quadrupole_coupling_mm_per_s": 2.62, "Vzz_1e21_V_per_m2": -5.98, "asymmetry": 0.71, "Vzz_axis": "at 69° to its shortest bond (to Pd)"}, "Sb2": {"isomer_shift_mm_per_s": -0.42, "quadrupole_coupling_mm_per_s": 5.13, "Vzz_1e21_V_per_m2": -11.7, "asymmetry": 0.62, "Vzz_axis": "towards a neighbouring Pd"}}, "mean_isomer_shift_mm_per_s": -0.59}, "ground_state": {"method": "r²SCAN", "program": "dft", "energy_above_hull_meV_per_atom": 58, "magnetic_order": "none"}, "notes_on_the_results": {"notes": ["By Löwdin's projections, Sb1's valence shell holds 1.67 s and 3.28 p electrons, of which the p orbital along the axis of Vzz holds 1.13 electrons, and the two across it 1.07 each on average; Sb2's valence shell holds 1.65 s and 3.24 p electrons, of which the p orbital along the axis of Vzz holds 1.14 electrons, and the two across it 1.05 each on average. These counts move charge from anions to cations, so they compare only between sites with like neighbours, and to about 0.03 electron. In our tests an imbalance of under 0.2 electron followed the gradient poorly. In a few test crystals an s electron was worth about −19 mm/s of shift, and a p electron +1.", "The remaining notes are on the crystal's structure and ground state.", "The crystal lies 58 meV per atom above another structure of this formula, one from Alexandria in space group Cmcm."]}, "run_times": {"this_property": ["r²SCAN single point with electric field gradients, 2 runs (12 atoms): 24 s (396 k-points) and 45 s (800 k-points) on 16 vCPUs (Intel Xeon).", "r²SCAN single point (12 atoms, 396 k-points): 44 s on 16 vCPUs (Intel Xeon).", "Together these used 30 vCPU-minutes."]}}